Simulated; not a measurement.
{"formula": "K3SbSe4", "space_group": "R3c", "property": "infrared spectrum", "method": {"name": "r²SCAN+rVV10, from the harmonic vibrations at Γ and the Born charges, with the response to a field in r²SCAN", "program": "dft", "known_error": "In our tests of r²SCAN on 200 measured infrared and Raman lines of 41 crystals, half of the frequencies were within 1.6% and nine in ten within 7%, soft ones worst, but no intensity was compared with a measurement."}, "notes": ["By symmetry, the optical modes are 7A1 + 15E, seen in both Raman and infrared spectra; and 8A2, seen in neither.", "Only a few kinds of bond are examined in naming a mode's motion, so it may also stretch others.", "The lines are at their harmonic, transverse frequencies. Stability away from Γ wasn't calculated. Intensities are areas, averaged over directions and for a mole of the formula as it's written. A relative one has the largest as 100, and is null where symmetry forbids the line. Brackets give the direction of the field that is absorbed. Only the main shares of the kinetic energy are given.", "The values leave out spin–orbit coupling.", "The remaining notes are on the crystal's structure and ground state.", "The gap in r²SCAN+rVV10 is typically 20 to 30% too narrow, by our tests."], "caution": "Some of these results are doubtful; see the notes after them.", "values": {"infrared_active_lines": 22, "strongest_line_cm-1": 157, "its_intensity_km_per_mol": 255, "total_intensity_km_per_mol": 877, "highest_polar_longitudinal_frequency_cm-1": 261, "lines": [{"frequency_cm-1": 21, "symmetry": "E (⊥ c)", "relative_intensity": 0, "raman_active": true, "kinetic_energy": "K 51%, Se 45%"}, {"frequency_cm-1": 44, "symmetry": "A1 (∥ c)", "relative_intensity": 0, "raman_active": true, "kinetic_energy": "K 52%, Se 47%"}, {"frequency_cm-1": 47, "symmetry": "E (⊥ c)", "relative_intensity": 0, "raman_active": true, "kinetic_energy": "Se 56%, Sb 25%, K 19%", "motion": "shifts SbSe₄ groups"}, {"frequency_cm-1": 50, "symmetry": "A2", "relative_intensity": null, "raman_active": false, "kinetic_energy": "Se 58%, Sb 31%", "motion": "shifts SbSe₄ groups"}, {"frequency_cm-1": 57, "symmetry": "E (⊥ c)", "relative_intensity": 0, "raman_active": true, "kinetic_energy": "Se 73%, K 25%", "motion": "turns SbSe₄ groups"}, {"frequency_cm-1": 63, "symmetry": "A2", "relative_intensity": null, "raman_active": false, "kinetic_energy": "Se 76%, K 23%", "motion": "turns SbSe₄ groups"}, {"frequency_cm-1": 70, "symmetry": "A1 (∥ c)", "relative_intensity": 14, "raman_active": true, "kinetic_energy": "K 78%"}, {"frequency_cm-1": 78, "symmetry": "E (⊥ c)", "relative_intensity": 22, "raman_active": true, "kinetic_energy": "K 69%, Se 16%"}, {"frequency_cm-1": 98, "symmetry": "A2", "relative_intensity": null, "raman_active": false, "kinetic_energy": "K 57%, Se 28%"}, {"frequency_cm-1": 100, "symmetry": "E (⊥ c)", "relative_intensity": 4, "raman_active": true, "kinetic_energy": "K 50%, Se 37%"}, {"frequency_cm-1": 102, "symmetry": "E (⊥ c)", "relative_intensity": 0, "raman_active": true, "kinetic_energy": "Se 66%, K 32%"}, {"frequency_cm-1": 105, "symmetry": "A1 (∥ c)", "relative_intensity": 1, "raman_active": true, "kinetic_energy": "Se 53%, K 36%"}, {"frequency_cm-1": 105, "symmetry": "E (⊥ c)", "relative_intensity": 3, "raman_active": true, "kinetic_energy": "Se 66%, K 19%, Sb 15%", "motion": "bends SbSe₄ groups"}, {"frequency_cm-1": 108, "symmetry": "E (⊥ c)", "relative_intensity": 2, "raman_active": true, "kinetic_energy": "Se 92%", "motion": "bends SbSe₄ groups"}, {"frequency_cm-1": 113, "symmetry": "A1 (∥ c)", "relative_intensity": 7, "raman_active": true, "kinetic_energy": "Se 55%, K 38%"}, {"frequency_cm-1": 113, "symmetry": "E (⊥ c)", "relative_intensity": 0, "raman_active": true, "kinetic_energy": "Se 85%", "motion": "bends SbSe₄ groups"}, {"frequency_cm-1": 125, "symmetry": "A2", "relative_intensity": null, "raman_active": false, "kinetic_energy": "Se 50%, K 49%"}, {"frequency_cm-1": 126, "symmetry": "E (⊥ c)", "relative_intensity": 0, "raman_active": true, "kinetic_energy": "K 74%, Se 26%"}, {"frequency_cm-1": 133, "symmetry": "E (⊥ c)", "relative_intensity": 7, "raman_active": true, "kinetic_energy": "K 70%, Se 29%"}, {"frequency_cm-1": 134, "symmetry": "A2", "relative_intensity": null, "raman_active": false, "kinetic_energy": "K 75%, Se 24%"}, {"frequency_cm-1": 148, "symmetry": "A2", "relative_intensity": null, "raman_active": false, "kinetic_energy": "K 82%, Se 18%"}, {"frequency_cm-1": 152, "symmetry": "E (⊥ c)", "relative_intensity": 2, "raman_active": true, "kinetic_energy": "K 73%, Se 27%"}, {"frequency_cm-1": 153, "symmetry": "A1 (∥ c)", "relative_intensity": 50, "raman_active": true, "kinetic_energy": "K 73%, Se 26%"}, {"frequency_cm-1": 157, "symmetry": "E (⊥ c)", "relative_intensity": 100, "raman_active": true, "kinetic_energy": "K 71%, Se 28%"}, {"frequency_cm-1": 199, "symmetry": "A2", "relative_intensity": null, "raman_active": false, "kinetic_energy": "Se 100%", "motion": "stretches Sb–Se symmetrically"}, {"frequency_cm-1": 200, "symmetry": "A1 (∥ c)", "relative_intensity": 0, "raman_active": true, "kinetic_energy": "Se 100%", "motion": "stretches Sb–Se symmetrically"}, {"frequency_cm-1": 243, "symmetry": "E (⊥ c)", "relative_intensity": 89, "raman_active": true, "kinetic_energy": "Se 51%, Sb 48%", "motion": "stretches Sb–Se antisymmetrically"}, {"frequency_cm-1": 249, "symmetry": "A1 (∥ c)", "relative_intensity": 42, "raman_active": true, "kinetic_energy": "Se 52%, Sb 47%", "motion": "stretches Sb–Se antisymmetrically"}, {"frequency_cm-1": 253, "symmetry": "E (⊥ c)", "relative_intensity": 0, "raman_active": true, "kinetic_energy": "Sb 51%, Se 46%", "motion": "stretches Sb–Se antisymmetrically"}, {"frequency_cm-1": 260, "symmetry": "A2", "relative_intensity": null, "raman_active": false, "kinetic_energy": "Sb 51%, Se 47%", "motion": "stretches Sb–Se antisymmetrically"}]}, "structure": {"cell": {"a": 11.426, "c": 13.335}, "sites": [["K", "18b", 0.0058, 0.4723, 0], ["Sb", "6a", 0, 0, 0.0069], ["Se", "6a", 0, 0, 0.3202], ["Se", "18b", 0.0951, 0.5296, 0.735]], "relaxed_in": "r²SCAN+rVV10", "starting_structure": "a measured one from the Crystallography Open Database"}, "ground_state": {"method": "r²SCAN+rVV10", "program": "dft", "energy_above_hull_meV_per_atom": 0, "magnetic_order": "none"}, "notes_on_the_results": {"notes": ["The second strongest line, at 243 cm⁻¹, is 89% as strong as the strongest, so a small error could make them change places.", "The Born charges, as means over directions and each element's atoms, are 1.19 for K, 2.71 for Sb and −1.57 for Se. A line's dipole needn't follow from the mean Born charges, since their principal values run from −2.04 to −1.31 for Se."]}, "run_times": {"this_property": ["r²SCAN+rVV10 finite-difference Γ-point phonons with their ground state (16 atoms, 32 k-points): 8 s on one H100 GPU.", "r²SCAN DFPT permittivity and Born charges with their ground state (16 atoms, 32 k-points, further k-points of its own for the field's response): 18 s on 16 vCPUs (AMD EPYC).", "Together these used 4.8 vCPU-minutes and 8 s of an H100."]}}